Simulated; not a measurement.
{"formula": "La6P2Se3S", "space_group": "C2/m", "property": "Bader charges", "method": {"name": "r²SCAN+rVV10, with Bader's analysis of the density", "program": "our DFT code", "known_error": "In our tests on over 100 crystals, our DFT code's and VASP's mean charges of an element differed by 0.01 e in the median, and by about 0.3 e at most, in perchlorates, where our DFT code's match a calculation with all the electrons."}, "notes": ["A Bader charge is not an oxidation state: in a salt it's usually smaller, and in an alloy it also counts how the atoms share the space.", "Our own script averages the atoms' charges, and gives any maximum of the density on a bond between two like atoms of a non-metal or metalloid to those atoms.", "Electrons between the atoms, as in an electride, count as an atom's unless the density has a maximum there."], "structure": {"cell": {"a": 18.652, "b": 4.253, "c": 8.564, "beta": 103.93}, "sites": [["La", "4i", 0.1639, 0, 0.5936], ["La", "4i", 0.1707, 0, 0.074], ["La", "4i", 0.4959, 0, 0.2573], ["P", "4i", 0.3341, 0, 0.1683], ["Se", "2a", 0, 0, 0], ["Se", "4i", 0.3336, 0, 0.6663], ["S", "2c", 0, 0, 0.5]], "relaxed_in": "r²SCAN+rVV10", "starting_structure": "a calculated one from the Alexandria database"}, "values": {"mean_charges_e": {"La": 1.61, "P": -1.88, "Se": -1.44, "S": -1.56}, "mean_basin_volumes_Å3": {"La": 22.9, "P": 31.7, "Se": 33.3, "S": 29.0}}, "ground_state": {"method": "r²SCAN+rVV10", "program": "our DFT code", "energy_above_hull_meV_per_atom": 2, "magnetic_order": "none"}, "run_times": {"this_property": ["Our DFT code, r²SCAN+rVV10 single point with Bader charges (12 atoms, 288 k-points): 22 s on 16 vCPUs (AMD EPYC)."]}}